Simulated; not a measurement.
{"material": "amorphous SiO₂/largely crystalline HfO₂ with an oxide layer of 75% Sc and 25% Mg", "family": "dipole layers between amorphous silica and largely crystalline hafnia", "design": {"dopant": "Mg", "codopant": "Sc", "share": 75}, "added_cations_1e14_per_cm2": {"Mg": 1.81, "Sc": 5.44}, "method": "Learned potentials made this structure. NEP89 quenched the two films, and PET-MAD relaxed them, and then, with every mass set to 25 u, melted the middle of the stack at 5000 K, held it at 3200 K for 4.5 ps, cooled it to 1400 K in 9 ps and then to 100 K, and relaxed it. r²SCAN at 500 eV (PAW, Γ point, dipole correction) then relaxed it for up to 12 steps, towards 0.12 eV/Å. Atoms tagged 0 stayed where the potentials put them, and those tagged 2 moved as one body. The undoped stacks' and crystalline oxides' values were calculated beforehand in the DFT code, with the same PAW files. A threshold shift is the vacuum step of a blank, which is the same stack with a layer of HfO₂, less this stack's.", "check_against_measurements": "This method missed its check: for six elements, differences between mean shifts were 0.32 V off, where 0.25 was allowed and predicting no change gives 0.44. That supports a large change's direction, and not its size. The other quantities are unchecked. Measured with Sc alone, in other stacks: −0.05 V for a whole film of its oxide, with fixed charge taken out (Adachi et al., ECS Transactions 11(4), 157, 2007).", "limits": "There is no silicon channel, gate metal or fixed charge, and the layer was put at the interface by hand. The potentials have no explicit long-range electrostatics. PET-MAD's energies favour large dipoles more than r²SCAN's do, so it probably exaggerates differences between layers. The slab's free faces can set its gap. The melt's height is fixed by an assumed volume for each oxide, which the added thickness mostly repeats.", "note": "This is one small glass. Its step scatters from glass to glass by 0.6 to 1.2 V, depending on the layer, so only the mean of many is a prediction. A state's shares are as the DFT code divides it among the atoms, and another division would give other shares.", "zero_of_the_shifts": "The blank only adds HfO₂ to HfO₂, which should shift nothing, yet its vacuum step lies 0.26 ± 0.05 V from that of the stack with no layer, for an unknown cause. So the zero of these shifts is unsure by about that much, and those from the blank were mostly more negative than the measured ones. This layer's mean shift is negative from the blank and positive from the stack with no layer, so the calculation doesn't show which way it moves a threshold.", "threshold_shift_of_all_cells_V": {"mean": -0.183, "standard_error": 0.07, "cells": 128, "mean_from_the_stack_with_no_layer": 0.082}, "r2SCAN": {"vacuum_step_hafnia_less_silica_eV": -1.133, "slab_gap_eV": 4.24, "highest_filled_state_shares": {"O": 0.95, "Si": 0.0, "Hf": 0.05, "Sc": 0.0, "Mg": 0.0}, "lowest_empty_state_shares": {"O": 0.4, "Si": 0.03, "Hf": 0.2, "Sc": 0.35, "Mg": 0.01}, "threshold_shift_V": -0.484, "largest_force_left_eV_per_angstrom": 0.104, "dopants": {"Mg": {"effective_coordination_number": 4.15, "oxygen_bond_angstrom": 2.001, "share_of_its_oxygens_on_Si": 0.5, "share_of_its_oxygens_on_Hf": 0.5}, "Sc": {"effective_coordination_number": 4.59, "oxygen_bond_angstrom": 2.06, "share_of_its_oxygens_on_Si": 0.48, "share_of_its_oxygens_on_Hf": 0.67}}, "Si_O_Si_bridges": 38, "oxygens_on_one_Si": 20, "O_O_bonds": 0}, "structure_from_the_learned_potentials": {"cell_angstrom": [10.5, 10.5, 29.0], "elements": "O O O O Si O Si O O O O O Si O O Si Si Si O Si Si O O O Si O Si O O Si O O O Si O O O O O Si Si O O Si O O O O O Si Si O O O O O O Si Si O Si O O O Si Si O O Si O O Si O O Hf Hf O O O O O O O O O Hf Hf O Hf O Hf Hf Hf Hf O O Hf O Hf O O O O O O O O Hf Hf O Hf Hf Hf O O O Hf O O O O O O Hf O Hf O O O O O O Hf Hf O O O Hf O O O O Hf Hf O O Sc O O O O Sc O Mg O O Sc Sc Sc O Mg Sc O", "tags": "1011000011011110101110010000111011011111000100010111010000001110010100101121121211222112121112222122121112122222112222212112111112122121111222121111111111111111111", "positions_angstrom": [[4.359, 8.703, 9.899], [8.443, 6.073, 8.007], [7.568, 1.95, 11.72], [7.111, 6.083, 12.324], [9.724, 2.888, 8.489], [2.887, 0.908, 8.193], [4.263, 3.494, 7.161], [10.034, 6.24, 5.997], [1.092, 9.245, 10.1], [3.616, 3.528, 14.084], [4.219, 4.968, 6.494], [9.491, 6.358, 10.496], [3.412, 1.791, 9.469], [5.049, 6.194, 10.526], [0.133, 8.273, 12.14], [7.697, 0.242, 6.018], [2.646, 3.866, 15.415], [8.454, 5.959, 6.374], [9.626, 0.274, 11.517], [3.886, 4.56, 12.826], [6.22, 5.296, 11.228], [3.634, 6.554, 8.356], [2.22, 6.694, 6.192], [2.494, 9.186, 12.544], [1.938, 1.7, 7.107], [7.77, 4.581, 5.784], [6.352, 8.117, 6.278], [4.83, 7.526, 6.134], [7.329, 4.828, 10.07], [9.682, 9.61, 12.594], [10.072, 2.918, 12.231], [3.028, 2.708, 6.405], [8.921, 8.837, 9.242], [8.75, 5.432, 9.449], [8.655, 2.882, 7.301], [9.386, 2.023, 9.785], [5.342, 4.061, 12.02], [5.482, 9.668, 12.15], [2.202, 2.176, 10.457], [9.08, 1.815, 11.377], [7.491, 9.409, 8.661], [9.236, 10.458, 5.575], [0.541, 7.594, 8.092], [2.788, 9.063, 14.169], [6.641, 9.567, 5.546], [3.904, 3.24, 8.753], [10.012, 4.357, 9.123], [6.684, 9.912, 9.931], [6.643, 8.289, 7.861], [3.896, 7.141, 9.872], [7.951, 0.97, 15.544], [6.46, 7.423, 14.701], [7.672, 0.173, 7.652], [2.497, 7.18, 10.779], [0.144, 10.117, 7.86], [0.609, 8.67, 5.691], [5.844, 3.1, 6.99], [0.024, 8.908, 8.94], [0.727, 7.261, 6.492], [7.322, 1.73, 5.466], [1.64, 8.429, 11.391], [2.599, 2.569, 16.359], [2.575, 4.534, 11.893], [1.306, 0.767, 5.935], [0.179, 10.134, 6.229], [5.212, 9.926, 10.58], [0.671, 2.4, 7.908], [9.388, 1.786, 15.152], [3.73, 6.478, 6.758], [7.495, 7.1, 5.732], [4.509, 0.866, 10.25], [7.357, 3.101, 6.373], [7.66, 4.044, 18.445], [2.1, 1.95, 19.231], [7.347, 7.094, 23.106], [0.89, 3.545, 19.437], [2.286, 7.6, 14.747], [8.495, 1.845, 23.534], [2.192, 4.958, 19.079], [8.821, 3.596, 21.721], [7.302, 1.933, 19.744], [4.64, 3.631, 17.91], [3.244, 5.341, 23.531], [0.847, 3.592, 21.528], [0.808, 8.844, 23.486], [3.957, 8.885, 18.14], [9.08, 8.913, 17.727], [8.496, 8.843, 23.534], [8.684, 2.014, 18.34], [6.095, 3.597, 21.521], [6.389, 9.246, 13.833], [0.939, 0.219, 19.33], [9.582, 3.768, 14.396], [7.347, 3.595, 23.107], [3.25, 8.848, 23.53], [6.054, 8.846, 23.475], [4.686, 8.847, 22.0], [1.125, 4.363, 14.948], [9.938, 8.845, 22.012], [3.25, 1.845, 23.53], [8.959, 5.053, 15.907], [3.566, 3.595, 21.713], [2.832, 7.389, 18.892], [8.394, 9.946, 15.931], [4.946, 9.056, 19.829], [3.571, 7.095, 21.721], [2.377, 10.129, 18.088], [4.686, 1.847, 22.0], [7.35, 0.093, 23.107], [0.806, 1.846, 23.488], [9.938, 1.846, 22.013], [2.1, 3.593, 23.11], [6.154, 0.224, 19.427], [10.247, 0.511, 17.662], [8.819, 7.098, 21.715], [6.05, 5.346, 23.478], [2.1, 7.095, 23.111], [6.097, 7.093, 21.519], [0.849, 7.098, 21.527], [4.997, 5.321, 19.821], [3.57, 0.097, 21.714], [10.133, 3.428, 17.889], [0.428, 6.292, 17.438], [2.104, 0.094, 23.112], [2.226, 10.274, 15.06], [3.841, 5.601, 18.174], [3.284, 5.234, 16.121], [10.113, 1.785, 19.926], [4.814, 1.827, 19.834], [0.802, 5.349, 23.479], [6.844, 0.765, 14.334], [8.492, 5.347, 23.53], [4.684, 5.344, 22.002], [5.984, 3.566, 19.419], [6.054, 1.848, 23.474], [8.268, 7.178, 17.934], [10.117, 5.314, 19.834], [0.369, 10.471, 15.707], [10.463, 8.817, 19.422], [8.823, 0.095, 21.721], [0.848, 0.094, 21.531], [6.098, 0.094, 21.521], [9.087, 5.356, 17.875], [9.934, 5.348, 22.006], [8.263, 8.836, 12.854], [4.992, 0.164, 17.736], [1.012, 6.853, 19.354], [9.691, 5.892, 13.74], [0.07, 8.589, 16.232], [4.401, 8.971, 14.484], [7.662, 3.822, 14.024], [4.406, 6.933, 15.109], [7.41, 1.786, 16.805], [6.517, 2.569, 13.111], [4.306, 5.971, 13.42], [7.93, 10.209, 18.694], [3.64, 1.794, 17.905], [1.139, 3.627, 11.031], [8.952, 6.904, 12.251], [4.668, 7.265, 17.128], [7.503, 5.755, 14.446], [0.625, 6.542, 15.496], [10.353, 10.182, 13.879]]}, "structure_after_r2SCAN": {"cell_angstrom": [10.5, 10.5, 29.0], "elements": "O O O O Si O Si O O O O O Si O O Si Si Si O Si Si O O O Si O Si O O Si O O O Si O O O O O Si Si O O Si O O O O O Si Si O O O O O O Si Si O Si O O O Si Si O O Si O O Si O O Hf Hf O O O O O O O O O Hf Hf O Hf O Hf Hf Hf Hf O O Hf O Hf O O O O O O O O Hf Hf O Hf Hf Hf O O O Hf O O O O O O Hf O Hf O O O O O O Hf Hf O O O Hf O O O O Hf Hf O O Sc O O O O Sc O Mg O O Sc Sc Sc O Mg Sc O", "tags": "1011000011011110101110010000111011011111000100010111010000001110010100101121121211222112121112222122121112122222112222212112111112122121111222121111111111111111111", "positions_angstrom": [[4.32, 8.766, 9.838], [8.443, 6.073, 8.007], [7.458, 1.96, 11.443], [7.008, 6.193, 12.238], [9.724, 2.888, 8.489], [2.887, 0.908, 8.193], [4.263, 3.494, 7.161], [10.034, 6.24, 5.997], [1.058, 9.293, 10.102], [3.323, 3.591, 13.926], [4.219, 4.968, 6.494], [9.475, 6.343, 10.52], [3.41, 1.793, 9.472], [5.016, 6.27, 10.473], [0.107, 8.338, 12.172], [7.697, 0.242, 6.018], [2.278, 3.924, 15.189], [8.454, 5.959, 6.374], [9.563, 0.306, 11.568], [3.716, 4.61, 12.683], [6.15, 5.346, 11.166], [3.634, 6.554, 8.356], [2.22, 6.694, 6.192], [2.45, 9.322, 12.503], [1.938, 1.7, 7.107], [7.77, 4.581, 5.784], [6.352, 8.117, 6.278], [4.83, 7.526, 6.134], [7.292, 4.85, 10.046], [9.674, 9.678, 12.677], [9.938, 2.93, 12.19], [3.028, 2.708, 6.405], [8.919, 8.832, 9.243], [8.736, 5.436, 9.456], [8.655, 2.882, 7.301], [9.475, 1.987, 9.766], [5.202, 4.122, 11.913], [5.46, 9.62, 12.127], [2.19, 2.151, 10.453], [8.998, 1.817, 11.318], [7.491, 9.409, 8.661], [9.236, 10.458, 5.575], [0.541, 7.594, 8.092], [2.717, 9.174, 14.12], [6.641, 9.567, 5.546], [3.904, 3.24, 8.753], [10.012, 4.357, 9.123], [6.677, 9.905, 9.924], [6.643, 8.289, 7.861], [3.855, 7.209, 9.847], [7.582, 1.023, 15.303], [6.268, 7.387, 14.654], [7.672, 0.173, 7.652], [2.476, 7.26, 10.781], [0.144, 10.117, 7.86], [0.609, 8.67, 5.691], [5.844, 3.1, 6.99], [0.024, 8.908, 8.94], [0.727, 7.261, 6.492], [7.322, 1.73, 5.466], [1.606, 8.496, 11.396], [2.093, 2.605, 16.109], [2.451, 4.61, 11.69], [1.306, 0.767, 5.935], [0.179, 10.134, 6.229], [5.204, 9.936, 10.576], [0.671, 2.4, 7.908], [9.059, 1.77, 15.012], [3.73, 6.478, 6.758], [7.495, 7.1, 5.732], [4.52, 0.896, 10.264], [7.357, 3.101, 6.373], [7.163, 4.097, 18.281], [1.556, 1.998, 19.006], [6.761, 7.146, 22.884], [0.386, 3.624, 19.239], [2.12, 7.739, 14.669], [7.909, 1.896, 23.311], [1.672, 5.055, 18.913], [8.235, 3.647, 21.498], [6.744, 1.958, 19.497], [4.128, 3.695, 17.697], [2.659, 5.392, 23.309], [0.262, 3.643, 21.306], [0.222, 8.895, 23.264], [3.396, 8.972, 17.844], [8.56, 8.985, 17.428], [7.91, 8.894, 23.312], [8.162, 2.12, 18.127], [5.51, 3.648, 21.299], [6.329, 9.254, 13.879], [0.362, 0.289, 19.134], [9.308, 3.701, 14.312], [6.762, 3.646, 22.885], [2.665, 8.899, 23.308], [5.469, 8.897, 23.253], [4.101, 8.898, 21.778], [0.796, 4.439, 14.674], [9.353, 8.896, 21.789], [2.664, 1.896, 23.307], [8.417, 4.856, 15.751], [2.981, 3.646, 21.49], [2.241, 7.502, 18.574], [7.685, 9.894, 15.613], [4.296, 9.137, 19.579], [2.985, 7.146, 21.498], [1.723, 10.242, 17.703], [4.1, 1.898, 21.778], [6.764, 0.144, 22.885], [0.22, 1.897, 23.266], [9.352, 1.897, 21.79], [1.514, 3.644, 22.888], [5.606, 0.255, 19.206], [9.681, 0.576, 17.469], [8.234, 7.149, 21.493], [5.464, 5.397, 23.256], [1.514, 7.146, 22.889], [5.511, 7.144, 21.297], [0.263, 7.149, 21.304], [4.448, 5.367, 19.618], [2.984, 0.149, 21.491], [9.661, 3.48, 17.685], [-0.081, 6.331, 17.186], [1.519, 0.145, 22.89], [2.24, 10.368, 15.07], [3.321, 5.692, 17.988], [2.865, 5.284, 15.948], [9.565, 1.842, 19.713], [4.262, 1.886, 19.615], [0.217, 5.4, 23.257], [6.565, 0.934, 14.033], [7.907, 5.399, 23.308], [4.098, 5.395, 21.78], [5.453, 3.616, 19.212], [5.468, 1.899, 23.252], [7.796, 7.232, 17.626], [9.573, 5.372, 19.602], [0.397, 10.583, 15.787], [9.92, 8.886, 19.194], [8.237, 0.146, 21.499], [0.263, 0.145, 21.309], [5.512, 0.145, 21.299], [8.585, 5.402, 17.631], [9.348, 5.399, 21.784], [8.248, 8.91, 12.917], [4.436, 0.25, 17.522], [0.45, 6.933, 19.132], [9.443, 6.152, 13.852], [-0.264, 8.754, 16.118], [4.312, 9.007, 14.45], [7.514, 3.871, 13.612], [4.237, 6.976, 14.991], [6.994, 1.816, 16.557], [6.356, 2.552, 12.807], [4.127, 6.007, 13.308], [7.341, 10.166, 18.45], [3.136, 1.876, 17.705], [1.034, 3.56, 10.961], [8.85, 7.02, 12.221], [4.252, 7.332, 17.02], [7.295, 5.754, 14.276], [0.374, 6.707, 15.301], [10.382, 10.287, 13.933]]}, "run_times": ["melt and quench of 2 cells with the learned potential PET-MAD, 64 runs (163 atoms): 2,967 to 6,470 s each on 4 vCPUs (AMD EPYC, Intel Xeon).", "r²SCAN relaxation, 128 runs (163 atoms): 99 to 826 s each on 16 vCPUs (AMD EPYC, Intel Xeon).", "HSE06 single point, 4 runs (163 atoms): 669 to 952 s each on 16 vCPUs (Intel Xeon)."]}